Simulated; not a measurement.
{"material": "amorphous SiO₂/largely crystalline HfO₂ with an oxide layer of 50% Bi and 50% Rb", "family": "dipole layers between amorphous silica and largely crystalline hafnia", "design": {"dopant": "Rb", "codopant": "Bi", "share": 50}, "added_cations_1e14_per_cm2": {"Bi": 3.63, "Rb": 3.63}, "method": "Learned potentials made this structure. NEP89 quenched the two films, and PET-MAD relaxed them, and then, with every mass set to 25 u, melted the middle of the stack at 5000 K, held it at 3200 K for 4.5 ps, cooled it to 1400 K in 9 ps and then to 100 K, and relaxed it. r²SCAN at 500 eV (PAW, Γ point, dipole correction) then relaxed it for up to 12 steps, towards 0.12 eV/Å. Atoms tagged 0 stayed where the potentials put them, and those tagged 2 moved as one body. The undoped stacks' and crystalline oxides' values were calculated beforehand in the DFT code, with the same PAW files. A threshold shift is the vacuum step of a blank, which is the same stack with a layer of HfO₂, less this stack's.", "check_against_measurements": "This method missed its check: for six elements, differences between mean shifts were 0.32 V off, where 0.25 was allowed and predicting no change gives 0.44. That supports a large change's direction, and not its size. The other quantities are unchecked. No measured shift was compared for Bi. No measured shift was compared for Rb.", "limits": "There is no silicon channel, gate metal or fixed charge, and the layer was put at the interface by hand. The potentials have no explicit long-range electrostatics. PET-MAD's energies favour large dipoles more than r²SCAN's do, so it probably exaggerates differences between layers. The slab's free faces can set its gap. The melt's height is fixed by an assumed volume for each oxide, which the added thickness mostly repeats.", "note": "This is one small glass. Its step scatters from glass to glass by 0.6 to 1.2 V, depending on the layer, so only the mean of many is a prediction. A state's shares are as the DFT code divides it among the atoms, and another division would give other shares.", "zero_of_the_shifts": "The blank only adds HfO₂ to HfO₂, which should shift nothing, yet its vacuum step lies 0.26 ± 0.05 V from that of the stack with no layer, for an unknown cause. So the zero of these shifts is unsure by about that much, and those from the blank were mostly more negative than the measured ones.", "threshold_shift_of_all_cells_V": {"mean": -1.422, "standard_error": 0.084, "cells": 125, "mean_from_the_stack_with_no_layer": -1.171}, "r2SCAN": {"vacuum_step_hafnia_less_silica_eV": -0.233, "slab_gap_eV": 3.133, "highest_filled_state_shares": {"O": 0.95, "Si": 0.0, "Hf": 0.05, "Bi": 0.0, "Rb": 0.0}, "lowest_empty_state_shares": {"O": 0.39, "Si": 0.0, "Hf": 0.09, "Bi": 0.44, "Rb": 0.08}, "threshold_shift_V": -0.774, "largest_force_left_eV_per_angstrom": 0.09, "dopants": {"Bi": {"effective_coordination_number": 3.1, "oxygen_bond_angstrom": 2.116, "share_of_its_oxygens_on_Si": 0.15, "share_of_its_oxygens_on_Hf": 0.85}, "Rb": {"effective_coordination_number": 6.06, "oxygen_bond_angstrom": 2.838, "share_of_its_oxygens_on_Si": 0.33, "share_of_its_oxygens_on_Hf": 0.67}}, "Si_O_Si_bridges": 46, "oxygens_on_one_Si": 4, "O_O_bonds": 0}, "structure_from_the_learned_potentials": {"cell_angstrom": [10.5, 10.5, 30.0], "elements": "O Si O Si O O O O O O Si O Si O O O O Si O Si O O O Si O O Si O O O O Si Si Si O O Si O Si O O O O O O O Si Si Si O Si O Si Si O Si O O O O Si O Si Si O O O O O O Si O O Hf O O Hf Hf Hf Hf O Hf O O Hf O Hf Hf Hf Hf O Hf O O O Hf O O Hf Hf O O O O O O O O O O O Hf Hf O O O O O Hf O Hf Hf O Hf Hf O O O Hf O O O O O O O Hf O O O O O O O Bi O O O Rb O Bi O O Rb Bi Rb Bi O O Rb", "tags": "0111001110100100101001000110011000001110001100011101000001111011111110112112122221121222211112211221122221221212112122212112111222211211111212111111111111111111", "positions_angstrom": [[3.092, 1.121, 7.85], [0.991, 9.309, 10.748], [5.353, 5.841, 10.078], [6.077, 9.121, 11.158], [2.183, 6.984, 6.059], [3.866, 6.94, 8.1], [1.905, 2.126, 9.956], [10.384, 8.306, 10.115], [2.918, 0.928, 12.13], [9.058, 6.115, 8.768], [3.456, 9.897, 12.16], [5.565, 9.463, 7.692], [1.804, 0.98, 8.816], [0.146, 5.877, 10.803], [3.583, 2.873, 6.036], [0.832, 9.074, 6.698], [9.652, 1.88, 10.171], [8.568, 6.41, 7.258], [1.821, 10.046, 9.57], [7.041, 9.083, 8.254], [3.903, 4.361, 8.333], [10.406, 7.656, 12.966], [1.005, 6.893, 8.371], [4.42, 4.039, 6.819], [9.868, 6.897, 6.369], [5.836, 7.723, 11.909], [7.182, 1.1, 12.125], [9.535, 0.22, 5.69], [8.294, 2.97, 8.319], [0.71, 2.312, 12.295], [4.636, 9.819, 11.022], [8.001, 0.454, 6.222], [0.483, 0.132, 6.424], [3.167, 1.306, 6.245], [6.786, 10.088, 5.484], [8.024, 4.979, 6.635], [2.89, 5.154, 11.902], [6.904, 5.543, 12.353], [8.133, 4.485, 12.528], [7.524, 7.674, 7.5], [7.779, 2.079, 6.044], [0.487, 0.898, 7.871], [6.924, 8.854, 9.819], [9.506, 5.21, 12.965], [7.997, 10.326, 7.752], [5.934, 3.531, 7.026], [3.774, 6.914, 6.455], [8.247, 2.651, 9.928], [2.182, 2.224, 11.552], [2.217, 8.881, 11.757], [7.532, 3.424, 6.968], [4.298, 5.689, 12.519], [3.947, 5.738, 9.206], [5.308, 9.598, 6.095], [4.627, 8.132, 5.744], [0.841, 7.464, 6.847], [4.285, 0.281, 5.678], [7.082, 1.658, 10.56], [7.08, 9.971, 12.092], [0.103, 10.387, 11.569], [10.038, 1.384, 11.646], [4.343, 5.45, 5.991], [10.369, 6.779, 9.52], [5.595, 6.152, 11.656], [8.242, 3.872, 11.016], [1.653, 5.587, 12.84], [3.017, 3.542, 11.893], [2.813, 5.718, 10.367], [8.742, 1.363, 12.613], [1.712, 0.873, 5.613], [0.173, 6.221, 12.415], [7.822, 3.659, 13.872], [3.716, 3.086, 22.509], [6.317, 4.806, 19.006], [2.352, 4.914, 20.84], [8.916, 8.333, 24.463], [8.876, 6.341, 20.264], [10.213, 3.082, 24.092], [2.302, 8.334, 22.991], [4.965, 3.082, 24.093], [6.437, 10.082, 22.701], [4.159, 9.787, 15.606], [4.87, 5.109, 20.467], [8.965, 6.581, 22.506], [6.628, 9.972, 20.372], [8.916, 1.335, 24.463], [10.213, 6.581, 24.091], [10.214, 10.081, 24.092], [7.55, 1.332, 22.988], [2.388, 1.567, 17.17], [7.779, 2.907, 18.587], [3.579, 3.284, 20.388], [2.341, 0.051, 18.609], [8.965, 10.081, 22.506], [3.667, 8.335, 24.467], [5.922, 1.852, 18.037], [0.089, 6.844, 19.469], [3.667, 4.839, 24.467], [2.301, 4.835, 22.992], [3.949, 6.87, 20.289], [7.316, 1.814, 16.276], [0.857, 4.832, 24.514], [3.667, 1.335, 24.466], [8.917, 4.834, 24.464], [1.188, 6.584, 22.702], [2.587, 3.103, 15.79], [8.967, 3.082, 22.505], [6.11, 8.331, 24.511], [9.21, 9.98, 16.738], [6.438, 3.082, 22.703], [9.853, 1.532, 19.266], [4.964, 10.081, 24.092], [1.16, 5.114, 19.073], [4.458, 1.148, 16.806], [6.109, 1.332, 24.514], [5.654, 3.858, 17.298], [1.188, 3.082, 22.704], [1.188, 10.084, 22.703], [7.551, 4.832, 22.988], [7.54, 1.233, 20.928], [2.3, 1.334, 22.992], [8.808, 2.851, 20.326], [7.815, 8.314, 20.724], [7.55, 8.333, 22.988], [3.379, 10.142, 20.227], [5.372, 2.916, 19.628], [4.011, 9.571, 13.627], [3.716, 10.083, 22.508], [4.964, 6.581, 24.092], [6.437, 6.582, 22.701], [3.716, 6.585, 22.507], [5.271, 6.53, 18.385], [7.342, 0.068, 18.497], [0.859, 8.332, 24.515], [0.227, 2.049, 16.642], [2.718, 1.429, 20.929], [9.02, 1.373, 17.468], [5.066, 0.46, 19.482], [10.046, 4.422, 20.058], [0.859, 1.332, 24.516], [2.492, 8.357, 20.842], [6.109, 4.831, 24.514], [7.861, 6.087, 18.643], [5.027, 8.614, 20.356], [3.886, 6.038, 16.91], [7.621, 4.682, 20.828], [2.435, 3.241, 18.713], [0.836, 5.122, 17.088], [0.249, 10.057, 14.305], [6.181, 9.434, 15.86], [6.14, 2.904, 14.872], [2.322, 0.072, 15.848], [6.083, 1.619, 13.144], [1.061, 8.334, 17.28], [0.722, 3.836, 15.471], [7.861, 7.869, 13.844], [7.51, 8.798, 17.271], [2.727, 6.466, 18.662], [3.666, 8.051, 16.323], [10.434, 9.621, 20.264]]}, "structure_after_r2SCAN": {"cell_angstrom": [10.5, 10.5, 30.0], "elements": "O Si O Si O O O O O O Si O Si O O O O Si O Si O O O Si O O Si O O O O Si Si Si O O Si O Si O O O O O O O Si Si Si O Si O Si Si O Si O O O O Si O Si Si O O O O O O Si O O Hf O O Hf Hf Hf Hf O Hf O O Hf O Hf Hf Hf Hf O Hf O O O Hf O O Hf Hf O O O O O O O O O O O Hf Hf O O O O O Hf O Hf Hf O Hf Hf O O O Hf O O O O O O O Hf O O O O O O O Bi O O O Rb O Bi O O Rb Bi Rb Bi O O Rb", "tags": "0111001110100100101001000110011000001110001100011101000001111011111110112112122221121222211112211221122221221212112122212112111222211211111212111111111111111111", "positions_angstrom": [[3.092, 1.121, 7.85], [0.96, 9.284, 10.719], [5.365, 5.83, 10.043], [6.029, 9.111, 11.118], [2.183, 6.984, 6.059], [3.866, 6.94, 8.1], [1.891, 2.139, 9.935], [10.343, 8.299, 10.076], [2.875, 0.875, 12.066], [9.058, 6.115, 8.768], [3.432, 9.849, 12.063], [5.565, 9.463, 7.692], [1.804, 0.98, 8.816], [0.167, 5.866, 10.788], [3.583, 2.873, 6.036], [0.832, 9.074, 6.698], [9.635, 1.816, 10.137], [8.568, 6.41, 7.258], [1.795, 10.044, 9.553], [7.041, 9.083, 8.254], [3.903, 4.361, 8.333], [10.417, 7.654, 12.912], [1.005, 6.893, 8.371], [4.42, 4.039, 6.819], [9.868, 6.897, 6.369], [5.784, 7.714, 11.869], [7.128, 1.103, 12.072], [9.535, 0.22, 5.69], [8.294, 2.97, 8.319], [0.672, 2.268, 12.268], [4.589, 9.786, 10.896], [8.001, 0.454, 6.222], [0.483, 0.132, 6.424], [3.167, 1.306, 6.245], [6.786, 10.088, 5.484], [8.024, 4.979, 6.635], [2.914, 5.124, 11.903], [6.98, 5.582, 12.254], [8.16, 4.481, 12.505], [7.524, 7.674, 7.5], [7.779, 2.079, 6.044], [0.487, 0.898, 7.871], [6.928, 8.841, 9.811], [9.542, 5.19, 12.96], [7.997, 10.326, 7.752], [5.934, 3.531, 7.026], [3.774, 6.914, 6.455], [8.257, 2.634, 9.915], [2.149, 2.196, 11.538], [2.2, 8.823, 11.684], [7.532, 3.424, 6.968], [4.351, 5.612, 12.496], [3.947, 5.738, 9.206], [5.308, 9.598, 6.095], [4.627, 8.132, 5.744], [0.841, 7.464, 6.847], [4.285, 0.281, 5.678], [7.064, 1.668, 10.508], [7.005, 9.976, 12.059], [0.071, 10.346, 11.553], [10.0, 1.337, 11.623], [4.343, 5.45, 5.991], [10.366, 6.768, 9.514], [5.619, 6.135, 11.621], [8.31, 3.848, 11.002], [1.683, 5.6, 12.829], [2.98, 3.511, 11.901], [2.828, 5.703, 10.374], [8.694, 1.328, 12.573], [1.712, 0.873, 5.613], [0.196, 6.211, 12.399], [7.776, 3.659, 13.82], [3.637, 2.897, 22.291], [6.252, 4.624, 18.812], [2.261, 4.729, 20.621], [8.838, 8.143, 24.246], [8.809, 6.161, 20.041], [10.135, 2.892, 23.874], [2.223, 8.145, 22.773], [4.887, 2.893, 23.875], [6.358, 9.893, 22.483], [4.134, 9.64, 15.466], [4.776, 4.91, 20.254], [8.887, 6.392, 22.288], [6.569, 9.781, 20.198], [8.838, 1.145, 24.245], [10.134, 6.392, 23.873], [10.136, 9.892, 23.874], [7.472, 1.142, 22.77], [2.341, 1.419, 16.973], [7.712, 2.734, 18.394], [3.488, 3.105, 20.176], [2.298, -0.122, 18.387], [8.887, 9.891, 22.288], [3.589, 8.145, 24.249], [5.878, 1.633, 17.882], [0.012, 6.682, 19.234], [3.588, 4.649, 24.25], [2.222, 4.646, 22.774], [3.884, 6.692, 20.098], [7.246, 1.657, 16.093], [0.779, 4.643, 24.296], [3.588, 1.146, 24.248], [8.838, 4.644, 24.246], [1.11, 6.394, 22.485], [2.559, 2.939, 15.576], [8.888, 2.893, 22.287], [6.031, 8.142, 24.294], [9.157, 9.805, 16.598], [6.36, 2.892, 22.485], [9.801, 1.378, 19.059], [4.886, 9.892, 23.875], [1.082, 4.952, 18.869], [4.42, 0.996, 16.625], [6.03, 1.142, 24.296], [5.606, 3.706, 17.094], [1.109, 2.893, 22.486], [1.109, 9.895, 22.486], [7.473, 4.642, 22.77], [7.47, 1.063, 20.713], [2.222, 1.144, 22.774], [8.746, 2.68, 20.131], [7.755, 8.119, 20.474], [7.472, 8.143, 22.77], [3.311, 9.957, 20.016], [5.275, 2.723, 19.409], [4.047, 9.492, 13.486], [3.637, 9.894, 22.29], [4.886, 6.392, 23.874], [6.358, 6.392, 22.483], [3.638, 6.396, 22.29], [5.221, 6.366, 18.204], [7.291, -0.094, 18.319], [0.78, 8.143, 24.298], [0.172, 1.866, 16.424], [2.642, 1.238, 20.707], [8.955, 1.228, 17.273], [5.018, 0.248, 19.289], [9.977, 4.261, 19.852], [0.78, 1.142, 24.298], [2.418, 8.17, 20.615], [6.03, 4.642, 24.296], [7.81, 5.877, 18.414], [4.97, 8.417, 20.18], [3.838, 5.883, 16.727], [7.539, 4.502, 20.613], [2.354, 3.065, 18.491], [0.775, 4.964, 16.873], [0.166, 10.036, 14.26], [6.162, 9.258, 15.708], [6.06, 2.879, 14.818], [2.3, -0.08, 15.652], [6.003, 1.656, 13.024], [0.998, 8.137, 17.032], [0.683, 3.671, 15.264], [7.878, 7.895, 13.75], [7.464, 8.622, 17.135], [2.662, 6.289, 18.454], [3.624, 7.895, 16.147], [10.377, 9.449, 20.02]]}, "run_times": ["melt and quench of 2 cells with the learned potential PET-MAD, 64 runs (160 atoms): 1,852 to 6,949 s each on 4 vCPUs (AMD EPYC, Intel Xeon).", "r²SCAN relaxation, 125 runs (160 atoms): 99 to 931 s each on 16 vCPUs (AMD EPYC, Intel Xeon).", "HSE06 single point, 3 runs (160 atoms): 389 to 431 s each on 16 vCPUs (AMD EPYC)."]}